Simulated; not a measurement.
{"material": "amorphous SiO₂/largely crystalline HfO₂ with an oxide layer of Sm", "family": "dipole layers between amorphous silica and largely crystalline hafnia", "design": {"dopant": "Sm", "codopant": null, "share": 50}, "added_cations_1e14_per_cm2": {"Sm": 7.26}, "method": "Learned potentials made this structure. NEP89 quenched the two films, and PET-MAD relaxed them, and then, with every mass set to 25 u, melted the middle of the stack at 5000 K, held it at 3200 K for 4.5 ps, cooled it to 1400 K in 9 ps and then to 100 K, and relaxed it. r²SCAN in our DFT code at 500 eV (PAW, Γ point, dipole correction) then relaxed it for up to 12 steps, towards 0.12 eV/Å. Atoms tagged 0 stayed where the potentials put them, and those tagged 2 moved as one body. The undoped stacks' and crystalline oxides' values were calculated beforehand in our DFT code, with the same PAW files. A threshold shift is the vacuum step of a blank, which is the same stack with a layer of HfO₂, less this stack's. The learned potential is poor for open 4f shells, so it melted Y in place of Sm, and only the DFT relaxation tells the two apart. There Sm is trivalent, with its 4f electrons held in the core, so their levels are left out of the gap.", "check_against_measurements": "This method missed its check: for six elements, differences between mean shifts were 0.32 V off, where 0.25 was allowed and predicting no change gives 0.44. That supports a large change's direction, and not its size. The other quantities are unchecked. No measured shift was compared for Sm.", "limits": "There is no silicon channel, gate metal or fixed charge, and the layer was put at the interface by hand. The potentials have no explicit long-range electrostatics. PET-MAD's energies favour large dipoles more than r²SCAN's do, so it probably exaggerates differences between layers. The slab's free faces can set its gap. The melt's height is fixed by an assumed volume for each oxide, which the added thickness mostly repeats.", "note": "This is one small glass. Its step scatters from glass to glass by 0.6 to 1.2 V, depending on the layer, so only the mean of many is a prediction. A state's shares are as our DFT code divides it among the atoms, and another division would give other shares.", "caution": "Some of these results are doubtful; see the notes after them.", "zero_of_the_shifts": "The blank only adds HfO₂ to HfO₂, which should shift nothing, yet its vacuum step lies 0.26 ± 0.05 V from that of the stack with no layer, for an unknown cause. So the zero of these shifts is unsure by about that much, and those from the blank were mostly more negative than the measured ones.", "threshold_shift_of_all_cells_V": {"mean": -0.612, "standard_error": 0.08, "cells": 127, "mean_from_the_stack_with_no_layer": -0.344}, "r2SCAN": {"vacuum_step_hafnia_less_silica_eV": -0.341, "slab_gap_eV": 4.191, "highest_filled_state_shares": {"O": 0.94, "Si": 0.0, "Hf": 0.05, "Sm": 0.01}, "lowest_empty_state_shares": {"O": 0.54, "Si": 0.03, "Hf": 0.15, "Sm": 0.27}, "threshold_shift_V": -0.628, "largest_force_left_eV_per_angstrom": 0.09, "dopants": {"Sm": {"effective_coordination_number": 5.38, "oxygen_bond_angstrom": 2.325, "share_of_its_oxygens_on_Si": 0.31, "share_of_its_oxygens_on_Hf": 0.62}}, "Si_O_Si_bridges": 45, "oxygens_on_one_Si": 6, "O_O_bonds": 0}, "structure_from_the_learned_potentials": {"cell_angstrom": [10.5, 10.5, 29.0], "elements": "O O O Si O O Si O O Si Si Si O O Si Si O Si O Si O Si Si Si O O Si O Si O O O Si Si O O Si O O Si O O Si O O O O O O O O O O Si O Si Si O O Si O O O O O O O O Si O O O O Hf Hf O O O O O O O O Hf Hf O O Hf O O O Hf O O O O Hf Hf O O O O Hf O Hf O O O Hf O Hf Hf O O O O O Hf Hf Hf O O O Hf Hf O O Hf O Hf O O O Hf O Hf O O O O Hf O Hf O O O O Sm O Sm Sm Sm O O O O O O Sm O Sm Sm Sm O", "tags": "01101111001111000100001000001101110101111011110100001100111001111000101021211221222121121211111111222211122221221211122112212211122222112112221111111111111111111111", "positions_angstrom": [[9.99, 1.163, 5.215], [6.562, 1.111, 10.72], [6.349, 10.319, 13.01], [6.334, 0.602, 7.005], [0.008, 8.439, 9.127], [7.349, 5.265, 12.176], [7.986, 3.834, 11.771], [9.082, 9.182, 13.14], [8.33, 4.993, 7.708], [7.31, 4.896, 8.972], [10.469, 1.734, 9.127], [4.209, 8.528, 9.73], [8.364, 9.681, 10.54], [8.926, 1.453, 9.497], [10.016, 8.405, 7.596], [2.273, 7.023, 6.825], [2.165, 5.665, 5.927], [7.469, 6.592, 11.287], [5.89, 4.426, 8.291], [10.462, 2.546, 6.004], [2.137, 4.033, 7.997], [7.879, 7.685, 5.782], [3.18, 4.39, 11.91], [8.198, 4.75, 6.091], [9.816, 9.944, 7.095], [5.176, 10.099, 6.453], [4.969, 8.501, 6.675], [7.59, 0.715, 5.987], [5.572, 0.175, 11.639], [7.131, 6.319, 9.726], [8.616, 7.689, 7.22], [3.308, 3.012, 12.708], [0.418, 4.208, 11.012], [9.32, 8.888, 11.589], [2.608, 6.528, 8.35], [7.76, 3.82, 10.12], [9.007, 10.452, 5.77], [0.555, 2.807, 10.216], [3.235, 4.546, 10.285], [7.694, 0.453, 9.773], [4.15, 0.786, 12.103], [3.49, 7.952, 6.231], [4.688, 7.031, 12.336], [8.91, 7.31, 11.396], [0.458, 9.227, 11.398], [2.27, 0.665, 14.054], [8.546, 9.016, 5.018], [9.608, 4.167, 11.927], [6.987, 0.029, 8.37], [0.841, 7.789, 6.875], [8.214, 6.169, 5.248], [1.482, 3.083, 5.644], [4.027, 7.34, 10.857], [3.5, 1.523, 13.399], [6.249, 7.796, 5.937], [5.566, 3.624, 6.893], [2.221, 5.156, 9.146], [6.301, 7.451, 12.031], [0.896, 0.431, 9.362], [2.477, 4.132, 6.412], [10.492, 2.224, 7.587], [7.471, 2.737, 12.773], [5.155, 9.561, 10.52], [2.651, 9.072, 9.592], [1.537, 4.617, 12.196], [5.664, 2.043, 7.205], [4.088, 3.887, 6.264], [4.992, 8.235, 8.264], [1.091, 9.417, 9.871], [6.736, 4.058, 5.844], [0.762, 5.338, 9.88], [9.41, 3.754, 5.661], [3.555, 0.528, 21.968], [8.924, 0.261, 19.83], [2.143, 5.785, 22.453], [3.043, 4.03, 18.07], [10.289, 9.218, 20.117], [8.764, 2.286, 23.932], [8.766, 9.282, 23.934], [2.368, 5.662, 20.297], [1.028, 0.535, 22.168], [6.279, 4.036, 22.168], [0.706, 9.286, 23.979], [6.016, 9.327, 17.681], [10.059, 0.534, 23.56], [7.588, 7.832, 18.018], [7.701, 9.287, 20.344], [2.144, 9.285, 22.453], [4.206, 5.464, 12.539], [8.764, 5.786, 23.935], [0.02, 5.557, 16.267], [8.873, 4.29, 19.725], [7.89, 2.272, 20.006], [10.097, 0.14, 18.105], [7.526, 5.989, 20.339], [5.726, 4.065, 18.556], [3.512, 7.36, 19.861], [6.321, 2.074, 18.519], [8.807, 7.529, 21.975], [3.514, 9.283, 23.926], [8.807, 0.53, 21.977], [0.705, 2.286, 23.981], [8.841, 10.358, 16.539], [8.139, 5.29, 17.976], [1.14, 9.183, 18.394], [6.28, 0.537, 22.167], [3.554, 4.032, 21.97], [1.026, 4.035, 22.165], [4.807, 7.535, 23.554], [2.568, 9.265, 20.214], [7.395, 9.286, 22.46], [2.142, 2.286, 22.452], [2.296, 0.428, 18.241], [5.953, 2.285, 23.981], [4.934, 0.483, 18.27], [4.843, 5.816, 20.052], [2.425, 2.346, 20.365], [4.807, 0.534, 23.553], [10.059, 4.034, 23.559], [3.912, 3.998, 19.868], [2.423, 7.442, 18.153], [1.029, 7.534, 22.167], [6.28, 7.536, 22.169], [6.268, 6.142, 18.598], [4.807, 4.035, 23.554], [5.954, 5.785, 23.982], [1.559, 7.418, 14.22], [8.937, 6.736, 16.622], [10.355, 3.582, 18.805], [7.394, 2.286, 22.459], [3.512, 2.283, 23.923], [3.514, 5.786, 23.924], [0.707, 5.784, 23.979], [10.059, 7.534, 23.559], [4.942, 2.192, 20.044], [9.026, 7.554, 19.831], [3.556, 7.531, 21.968], [1.7, 9.325, 16.268], [10.096, 5.858, 20.08], [8.804, 4.033, 21.977], [7.394, 5.786, 22.461], [5.954, 9.287, 23.981], [3.446, 0.747, 19.839], [4.525, 9.141, 16.367], [8.957, 1.155, 15.173], [7.763, 6.673, 15.087], [10.251, 7.583, 18.146], [3.343, 7.393, 15.786], [4.561, 7.752, 13.76], [4.559, 4.183, 16.475], [1.078, 5.305, 18.399], [0.646, 9.323, 14.289], [4.477, 1.753, 14.692], [5.131, 6.207, 16.89], [7.537, 0.333, 18.202], [6.214, 2.455, 16.553], [9.525, 8.684, 15.755], [2.915, 5.192, 15.381], [7.049, 8.425, 14.129], [5.206, 8.071, 19.017], [1.077, 5.409, 14.423], [3.257, 0.361, 16.275], [6.883, 1.54, 14.505], [6.96, 9.848, 15.845]]}, "structure_after_r2SCAN": {"cell_angstrom": [10.5, 10.5, 29.0], "elements": "O O O Si O O Si O O Si Si Si O O Si Si O Si O Si O Si Si Si O O Si O Si O O O Si Si O O Si O O Si O O Si O O O O O O O O O O Si O Si Si O O Si O O O O O O O O Si O O O O Hf Hf O O O O O O O O Hf Hf O O Hf O O O Hf O O O O Hf Hf O O O O Hf O Hf O O O Hf O Hf Hf O O O O O Hf Hf Hf O O O Hf Hf O O Hf O Hf O O O Hf O Hf O O O O Hf O Hf O O O O Sm O Sm Sm Sm O O O O O O Sm O Sm Sm Sm O", "tags": "01101111001111000100001000001101110101111011110100001100111001111000101021211221222121121211111111222211122221221211122112212211122222112112221111111111111111111111", "positions_angstrom": [[9.99, 1.163, 5.215], [6.505, 1.22, 10.622], [6.294, 10.471, 12.901], [6.334, 0.602, 7.005], [-0.0, 8.46, 9.124], [7.358, 5.33, 12.141], [8.08, 3.946, 11.722], [8.952, 9.3, 13.072], [8.33, 4.993, 7.708], [7.31, 4.896, 8.972], [10.454, 1.771, 9.133], [4.181, 8.592, 9.686], [8.319, 9.732, 10.491], [8.908, 1.507, 9.476], [10.016, 8.405, 7.596], [2.273, 7.023, 6.825], [2.165, 5.665, 5.927], [7.455, 6.658, 11.245], [5.89, 4.426, 8.291], [10.462, 2.546, 6.004], [2.137, 4.033, 7.997], [7.879, 7.685, 5.782], [3.256, 4.524, 11.823], [8.198, 4.75, 6.091], [9.816, 9.944, 7.095], [5.176, 10.099, 6.453], [4.969, 8.501, 6.675], [7.59, 0.715, 5.987], [5.518, 0.277, 11.534], [7.108, 6.329, 9.697], [8.616, 7.689, 7.22], [3.48, 3.137, 12.52], [0.467, 4.267, 10.978], [9.255, 8.956, 11.557], [2.608, 6.528, 8.35], [7.848, 3.864, 10.091], [9.007, 10.452, 5.77], [0.539, 2.842, 10.224], [3.32, 4.649, 10.209], [7.671, 0.518, 9.754], [4.062, 0.828, 11.955], [3.49, 7.952, 6.231], [4.677, 7.163, 12.259], [8.9, 7.372, 11.335], [0.402, 9.308, 11.379], [2.243, 0.995, 13.912], [8.546, 9.016, 5.018], [9.675, 4.363, 11.902], [6.987, 0.029, 8.37], [0.841, 7.789, 6.875], [8.214, 6.169, 5.248], [1.482, 3.083, 5.644], [3.983, 7.416, 10.801], [3.545, 1.681, 13.238], [6.249, 7.796, 5.937], [5.566, 3.624, 6.893], [2.239, 5.169, 9.119], [6.283, 7.53, 11.946], [0.879, 0.472, 9.357], [2.477, 4.132, 6.412], [10.492, 2.224, 7.587], [7.657, 2.772, 12.648], [5.142, 9.628, 10.442], [2.623, 9.128, 9.538], [1.619, 4.677, 12.106], [5.664, 2.043, 7.205], [4.088, 3.887, 6.264], [4.992, 8.235, 8.264], [1.065, 9.459, 9.861], [6.736, 4.058, 5.844], [0.78, 5.369, 9.826], [9.41, 3.754, 5.661], [3.598, 0.931, 21.842], [8.972, 0.657, 19.726], [2.186, 6.188, 22.327], [3.129, 4.352, 17.958], [10.334, 9.598, 20.038], [8.806, 2.689, 23.807], [8.808, 9.685, 23.808], [2.441, 6.05, 20.181], [1.07, 0.938, 22.042], [6.322, 4.439, 22.042], [0.749, 9.689, 23.854], [6.066, 9.705, 17.594], [10.102, 0.937, 23.434], [7.626, 8.197, 17.868], [7.742, 9.681, 20.202], [2.187, 9.687, 22.328], [4.242, 5.599, 12.5], [8.807, 6.189, 23.81], [0.042, 5.878, 16.2], [8.88, 4.655, 19.626], [7.893, 2.647, 19.927], [10.153, 0.494, 18.023], [7.556, 6.401, 20.211], [5.805, 4.427, 18.444], [3.569, 7.742, 19.758], [6.36, 2.43, 18.43], [8.85, 7.932, 21.85], [3.556, 9.685, 23.8], [8.85, 0.933, 21.851], [0.748, 2.688, 23.855], [8.934, 10.605, 16.476], [8.172, 5.638, 17.875], [1.184, 9.542, 18.346], [6.322, 0.94, 22.042], [3.597, 4.435, 21.844], [1.069, 4.438, 22.039], [4.85, 7.938, 23.429], [2.609, 9.647, 20.104], [7.438, 9.689, 22.335], [2.185, 2.689, 22.327], [2.294, 0.811, 18.17], [5.996, 2.688, 23.856], [4.96, 0.831, 18.183], [4.898, 6.196, 19.917], [2.462, 2.751, 20.236], [4.849, 0.937, 23.428], [10.102, 4.437, 23.433], [3.983, 4.375, 19.763], [2.48, 7.838, 18.058], [1.072, 7.937, 22.041], [6.323, 7.939, 22.044], [6.308, 6.511, 18.475], [4.85, 4.437, 23.428], [5.997, 6.187, 23.856], [1.496, 7.742, 14.056], [8.978, 7.049, 16.523], [10.31, 3.856, 18.705], [7.437, 2.689, 22.334], [3.555, 2.686, 23.798], [3.557, 6.189, 23.799], [0.75, 6.186, 23.854], [10.102, 7.937, 23.433], [4.984, 2.568, 19.938], [9.076, 7.928, 19.729], [3.599, 7.933, 21.843], [1.712, 9.665, 16.172], [10.119, 6.203, 19.981], [8.847, 4.436, 21.851], [7.437, 6.188, 22.336], [5.996, 9.69, 23.855], [3.47, 1.141, 19.735], [4.641, 9.478, 16.201], [9.226, 1.273, 15.028], [7.86, 6.811, 14.967], [10.297, 7.95, 18.064], [3.224, 7.741, 15.724], [4.524, 7.949, 13.636], [4.627, 4.519, 16.282], [1.116, 5.6, 18.273], [0.574, 9.731, 14.122], [4.566, 1.915, 14.482], [5.193, 6.58, 16.743], [7.598, 0.722, 18.09], [6.245, 2.739, 16.442], [9.541, 8.924, 15.686], [2.835, 5.475, 15.251], [6.857, 8.58, 14.162], [5.245, 8.438, 18.887], [0.947, 5.686, 14.241], [3.295, 0.746, 16.179], [6.966, 1.709, 14.448], [7.044, 10.21, 15.77]]}, "notes_on_the_results": {"known_limit": "Where our DFT code holds a lanthanide's 4f shell in the core, it uses pslibrary's PAW files with an added f projector. That projector was set by agreement with VASP, so a repeat in VASP isn't wholly independent. "}, "run_times": ["melt and quench of 2 cells with the learned potential PET-MAD, 64 runs (164 atoms): 2,172 to 5,386 s each on 4 vCPUs (AMD EPYC, Intel Xeon).", "r²SCAN relaxation in our DFT code, 128 runs (164 atoms): 154 to 1,190 s each on 16 vCPUs (AMD EPYC, Intel Xeon).", "HSE06 single point in our DFT code, 4 runs (164 atoms): 457 to 624 s each on 16 vCPUs (AMD EPYC)."]}